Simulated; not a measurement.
{"formula": "HfCoSb", "space_group": "F-43m", "property": "relaxed structure and ground state", "method": {"name": "RPBE", "program": "dft", "in_general": "The crystal is relaxed with density functional theory in a plane-wave PAW code, using RPBE, a GGA functional, with spin. DFT starts from a learned potential's guess (PET-MAD or PET-OMat) where that lies near the starting structure, and from the starting structure too where the guess goes far. A few collinear magnetic orders are tried wherever a moment survives, and the relaxation keeps the starting symmetry unless such an order lowers it. All this is at 0 K, for perfectly ordered crystals, without zero-point energy, spin–orbit coupling, a Hubbard U or long-range dispersion forces."}, "structure": {"cell": {"a": 6.115}, "sites": [["Hf", "4a", 0, 0, 0], ["Co", "4c", 0.25, 0.25, 0.25], ["Sb", "4b", 0.5, 0.5, 0.5]], "relaxed_in": "RPBE", "starting_structure": "a calculated one from the Open Quantum Materials Database", "before_relaxation": {"space_group": "F-43m", "cell": {"a": 6.026}, "sites": [["Hf", "4a", 0, 0, 0], ["Co", "4c", 0.25, 0.25, 0.25], ["Sb", "4b", 0.5, 0.5, 0.5]]}}, "values": {"volume_Å3_per_atom": 19.05, "density_g_per_cm3": 10.43, "formation_energy_eV_per_atom": -0.644, "band_gap_eV": 1.13, "least_direct_gap_eV": 1.81, "magnetic_order": "none"}, "notes_on_the_results": {"notes": ["Relaxed HfCoSb: space group F-43m, 3 atoms in the primitive cell, 19.05 Å³ per atom, 10.43 g/cm³", "Neighbours: Hf has 4 Co at 2.65 Å and 6 Sb at 3.06 Å. Co has 4 Hf at 2.65 Å and 4 Sb at 2.65 Å. Sb has 4 Co at 2.65 Å and 6 Hf at 3.06 Å.", "Formation energy: −0.644 eV per atom, from hcp Hf (space group P6_3/mmc), ferromagnetic hcp Co (space group P6_3/mmc) and rhombohedral Sb (space group R-3m).", "Magnetism: no moments survive from a start with parallel spins.", "Band gap (RPBE): 1.13 eV, indirect, from Γ to X. The least direct gap is 1.81 eV, at X."]}, "run_times": {"this_calculation": ["The learned potential PET-OMat, first guess at the structure, which DFT may not use (3 atoms): 12 s on 4 vCPUs (AMD EPYC).", "RPBE single point, 2 runs (3 atoms): 4 s (6×6×6 k-mesh, spin-polarised) and 4 s (9×9×9 k-mesh) on 4 vCPUs (AMD EPYC).", "RPBE relaxation (3 atoms, 6×6×6 k-mesh, 4 steps): 4 s on 4 vCPUs (AMD EPYC).", "RPBE single point with band energies, 3 runs (3 atoms, 6×6×6 k-mesh): from 3 s (bands at 16 k-points) to 4 s (bands at 46 k-points) on 4 vCPUs (AMD EPYC), summing to 10 s.", "Together these used 2.3 vCPU-minutes."]}}